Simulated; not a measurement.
{"formula": "Zr3CuAl3Ge2", "space_group": "P-62m", "property": "relaxed structure and formation energy", "method": {"name": "r²SCAN", "program": "dft", "known_error": "On alloys and other crystals with few anions or none in our tests, it missed measured formation enthalpies by 0.05 eV per atom and volumes by 1.5% on average. Its competing phases and elements may have used any of our builds. Put on one zero, their energies agreed within 0.13 meV per atom in nine of ten, but about one magnetic run in fifty ended in another state."}, "notes": ["A learned potential took the relaxation's first steps, and DFT finished it. No distortion of lower symmetry was looked for, except any that an order of spins or orbitals brings, so the crystal may be unstable against one.", "The hull is built from a list of measured and predicted phases of these elements, in the same method. Most of those were relaxed by a learned potential and then loosely by DFT, which in a few left the potential's cell as it was.", "In our tests the cohesive energies of 22 transition metals missed by 0.4 eV per atom on average, and a compound carries its elements' errors in proportion.", "The states at the Fermi level are averaged over about 0.1 eV.", "The formation energy is relative to ω-Zr (lower in r²SCAN than its usual form), fcc Cu, fcc Al and diamond Ge.", "Our list of phases has no other structure of this formula, so none was compared."], "structure": {"cell": {"a": 6.803, "c": 3.825}, "sites": [["Zr", "3f", 0.3901, 0, 0], ["Cu", "1a", 0, 0, 0], ["Al", "3g", 0.7578, 0, 0.5], ["Ge", "2d", "1/3", "2/3", 0.5]], "relaxed_in": "r²SCAN", "before_relaxation": {"source": "a calculated one from the Alexandria database", "space_group": "P-62m", "cell": {"a": 6.853, "c": 3.835}, "sites": [["Zr", "3f", 0.3903, 0, 0], ["Cu", "1a", 0, 0, 0], ["Al", "3g", 0.7567, 0, 0.5], ["Ge", "2d", "1/3", "2/3", 0.5]]}}, "values": {"formation_energy_eV_per_atom": -0.645, "energy_above_hull_meV_per_atom": 13, "cohesive_energy_eV_per_atom": 5.03, "band_gap_eV": 0.0, "states_at_fermi_level_per_eV_per_atom": 0.17, "unenhanced_sommerfeld_coefficient_mJ_per_K2_per_mol_of_atoms": 0.41, "density_g_per_cm3": 6.1, "volume_Å3_per_atom": 17.03, "magnetic_order": "none", "dimensions_of_bonding": 3, "is_polar": false, "nearest_neighbours_Å": {"Cu–Al": 2.52, "Al–Ge": 2.63, "Zr–Cu": 2.65}, "neighbours": {"Zr": "1 Cu at 2.65 Å, 4 Ge at 2.84 Å, 6 Al (4 at 3.01 and 2 at 3.15 Å) and 4 Zr at 3.64 Å", "Cu": "6 Al at 2.52 Å and 3 Zr at 2.65 Å", "Al": "2 Cu at 2.52 Å, 2 Ge at 2.63 Å, 2 Al at 2.85 Å and 6 Zr (4 at 3.01 and 2 at 3.15 Å)", "Ge": "3 Al at 2.63 Å and 6 Zr at 2.84 Å"}, "shortest_distances_of_other_pairs_Å": {"Cu–Cu": 3.82, "Ge–Ge": 3.82}, "lowest_mixture_of_other_formulas": [{"formula": "ZrAl3", "space_group": "I4/mmm", "share_of_atoms": 0.296, "formation_energy_eV_per_atom": -0.525, "structure_is_from": "the Materials Project"}, {"formula": "ZrGe", "space_group": "Pnma", "share_of_atoms": 0.296, "formation_energy_eV_per_atom": -0.875, "structure_is_from": "the Materials Project"}, {"formula": "ZrCu6Al6", "space_group": "Immm", "share_of_atoms": 0.241, "formation_energy_eV_per_atom": -0.373, "structure_is_from": "Alexandria"}, {"formula": "Zr5Ge4", "space_group": "P4_12_12", "share_of_atoms": 0.167, "formation_energy_eV_per_atom": -0.921, "structure_is_from": "the Materials Project"}], "energy_above_that_mixture_meV_per_atom": 13}, "notes_on_the_results": {"notes": ["No lower state came from starting with parallel spins.", "It has no gap, as the valence and conduction bands overlap, by at least 0.45 eV."]}, "run_times": {"relaxation_and_ground_state": ["The learned potential PET-MAD, first guess at the structure, which DFT may not use (9 atoms): 17 s on 4 vCPUs (AMD EPYC).", "r²SCAN single point, 5 runs (9 atoms): from 7 s (225 k-points, light settings) to 16 s (832 k-points) on 4 vCPUs (AMD EPYC), summing to 55 s.", "r²SCAN relaxation (9 atoms, 360 k-points, 5 steps): 25 s on 4 vCPUs (AMD EPYC).", "r²SCAN single point with band energies, 2 runs (9 atoms, 360 k-points): 8 s (bands at 144 k-points) and 14 s (bands at 400 k-points) on 16 vCPUs (AMD EPYC).", "r²SCAN single point with band energies, 2 runs (9 atoms, 360 k-points, bands at 20 k-points): 14 to 15 s each on 4 vCPUs (AMD EPYC).", "Together these used 14 vCPU-minutes."]}}